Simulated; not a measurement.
{"formula": "Mg6FeGa2", "space_group": "P-62m", "property": "orbital make-up of the electronic states", "method": {"name": "r²SCAN, with Löwdin's projections of the states", "program": "our DFT code", "known_error": "In our tests on 61 crystals, our DFT code and VASP agreed within 0.05 eV on a centre and 1 point on a share nine times in ten, but another choice of orbitals often changes a share by 10 to 60% of itself, and typically moves a centre by 0.1 eV, or by 0.3 for an early metal's d and 0.7 for a metal's p."}, "notes": ["Our DFT code projects the states on free atoms' orbitals, made orthogonal by Löwdin's method, and our own script averages over energy, so counts and shares are approximate.", "A shell's centre is the mean energy of the middle 80% of its filled states, over all its element's atoms, and its marks are the means around their 10% and 90% points. Its count includes its share of the bonds, so a formally empty shell has one too.", "Energies are from the Fermi level, and states are counted down to −12 eV, or −17 for Ga 4s and Ga 4p. A shell may have gaps between its marks, so its centre is a mean and needn't be a level. Weight in a distant band can pull a mark far out, and the centre too.", "Densities of states are of both spins, and are converged to about 5%, except beside narrow peaks and in dips. Those at the Fermi level are averaged over about 0.1 eV, so beside a steep edge they take in its tail.", "The remaining notes are on the crystal's structure and ground state.", "r²SCAN puts the magnetic metals Cr, Fe and Co too low in energy beside many of their compounds, so one that has been made can seem unstable, most of all where that element is among its competing phases.", "r²SCAN can give a metal moments that are too large, or that the real one lacks, and can choose the wrong order."], "caution": "Some of these results are doubtful; see the notes after them.", "values": {"filled_shells": {"Fe 3d": {"electrons_per_atom": 6.9, "centre_eV": -2.51, "lower_mark_eV": -3.7, "upper_mark_eV": -0.6}, "Ga 4s": {"electrons_per_atom": 1.6, "centre_eV": -6.08, "lower_mark_eV": -8.5, "upper_mark_eV": -1.9}, "Ga 4p": {"electrons_per_atom": 3.3, "centre_eV": -2.67, "lower_mark_eV": -5.9, "upper_mark_eV": -0.5}}, "states_at_the_fermi_level_per_eV_per_atom": 0.39, "mean_states_per_eV_per_atom_in_ranges_from_the_fermi_level": {"−1.5 to 0 eV": 0.48, "−0.3 to 0 eV": 0.43, "0 to 0.3 eV": 0.34, "0 to 1.5 eV": 0.44}, "shares_at_the_fermi_level_percent": {"Ga 4p": 33, "Fe 3d": 25, "Ga 4s": 3, "the rest": 40}, "states_at_the_fermi_level_per_eV_per_atom_of_its_element": {"Fe 3d": 0.87, "Ga 4s": 0.046, "Ga 4p": 0.57}}, "structure": {"cell": {"a": 7.979, "c": 3.096}, "sites": [["Mg", "3f", 0.3677, 0, 0], ["Mg", "3g", 0.7145, 0, 0.5], ["Fe", "1a", 0, 0, 0], ["Ga", "2d", "1/3", "2/3", 0.5]], "relaxed_in": "r²SCAN", "starting_structure": "a calculated one from the Alexandria database"}, "ground_state": {"method": "r²SCAN", "program": "our DFT code", "energy_above_hull_meV_per_atom": 111, "magnetic_order": "antiferromagnetic"}, "notes_on_the_results": {"notes": ["Within 1.5 eV of the Fermi level the density of states, per eV and atom and averaged over about 0.1 eV, is highest (0.61) at −0.75 eV. Within 1.5 eV of the Fermi level it is lowest (0.32) at +0.30 eV.", "The rest of the states lies in shells that aren't named, such as most elements' outer s, or in no orbital, as between the atoms. At the Fermi level it is so large that the named shells are a poor description. Most metals' empty p shells aren't projected on, so their neighbours' counts and shares take in part of that weight.", "The remaining notes are on the crystal's structure and ground state.", "In its magnetic order, a distortion shifts atoms by up to 0.02 Å, which is averaged out in the structure that is given."]}, "run_times": {"this_property": ["Our DFT code, r²SCAN single point with density of states (18 atoms, 165 k-points, 945-point k-mesh for the density of states, spin-polarised): 1.9 min on 16 vCPUs (AMD EPYC)."]}}